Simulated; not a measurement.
{"formula": "Cs4PbGe3Cl12", "space_group": "Im-3m", "property": "orbital make-up of the electronic states", "method": {"name": "r²SCAN+rVV10, with Löwdin's projections of the states", "program": "our DFT code", "known_error": "In our tests on 61 crystals, our DFT code and VASP agreed within 0.05 eV on a centre and 1 point on a share nine times in ten, but another choice of orbitals often changes a share by 10 to 60% of itself, and typically moves a centre by 0.1 eV, or by 0.3 for an early metal's d and 0.7 for a metal's p."}, "notes": ["Our DFT code projects the states on free atoms' orbitals, made orthogonal by Löwdin's method, and our own script averages over energy, so counts and shares are approximate.", "A shell's centre is the mean energy of the middle 80% of its filled states, over all its element's atoms, and its marks are the means around their 10% and 90% points. Its count includes its share of the bonds, so a formally empty shell has one too.", "Energies are from the valence-band top, and states are counted down to −17 eV. A shell may have gaps between its marks, so its centre is a mean and needn't be a level. Weight in a distant band can pull a mark far out, and the centre too.", "The shares of the highest filled and the lowest empty state are means over any states that are degenerate with them. Those within 0.3 eV can differ, since a flatter band nearby can outweigh that state.", "The rest of the states lies in shells that aren't named, such as most elements' outer s, or in no orbital, as between the atoms. Most metals' empty p shells aren't projected on, so their neighbours' counts and shares take in part of that weight.", "The empty d shell of Cs isn't projected on, so the other atoms' shares take in part of that weight.", "These states are calculated without spin–orbit coupling, which would split Cs 5p and Pb 6p.", "The remaining notes are on the crystal's structure and ground state.", "Without spin–orbit coupling, the gap in r²SCAN+rVV10 of a compound of Pb, Bi or Po can be far wider than the real one, as it is in PbTe and Bi₂Te₃.", "With spin–orbit coupling a gap in r²SCAN+rVV10 is usually too narrow, so it needn't be nearer the real one than the gap without."], "values": {"filled_shells": {"Cs 5p": {"electrons_per_atom": 6.0, "centre_eV": -8.65, "lower_mark_eV": -8.7, "upper_mark_eV": -8.6}, "Pb 6s": {"electrons_per_atom": 1.9, "centre_eV": -7.7, "lower_mark_eV": -10.9, "upper_mark_eV": -2.2}, "Pb 6p": {"electrons_per_atom": 1.4, "centre_eV": null, "lower_mark_eV": null, "upper_mark_eV": -2.6}, "Ge 4s": {"electrons_per_atom": 1.9, "centre_eV": -7.12, "lower_mark_eV": -11.3, "upper_mark_eV": -1.6}, "Ge 4p": {"electrons_per_atom": 1.6, "centre_eV": null, "lower_mark_eV": null, "upper_mark_eV": -3.1}, "Cl 3p": {"electrons_per_atom": 5.5, "centre_eV": -3.82, "lower_mark_eV": -5.9, "upper_mark_eV": -2.8}}, "shares_within_0.3_eV_of_the_valence_band_top_percent": {"Cl 3p": 54, "Ge 4s": 29, "Pb 6s": 7, "Ge 4p": 6, "Pb 6p": 2, "the rest": 2}, "shares_within_0.3_eV_of_the_conduction_band_bottom_percent": {"Ge 4p": 70, "Pb 6p": 12, "Cl 3p": 4, "the rest": 14}, "shares_of_the_highest_filled_state_percent": {"Cl 3p": 60, "Ge 4s": 32, "Pb 6s": 8}, "shares_of_the_lowest_empty_state_percent": {"Ge 4p": 70, "Pb 6p": 15, "the rest": 14}}, "structure": {"cell": {"a": 10.671}, "sites": [["Cs", "8c", 0.25, 0.25, 0.25], ["Pb", "2a", 0, 0, 0], ["Ge", "6b", 0, 0.5, 0.5], ["Cl", "12d", 0.25, 0, 0.5], ["Cl", "12e", 0.2603, 0, 0]], "relaxed_in": "r²SCAN+rVV10", "starting_structure": "a calculated one from the Alexandria database"}, "ground_state": {"method": "r²SCAN+rVV10", "program": "our DFT code", "energy_above_hull_meV_per_atom": 28, "magnetic_order": "none"}, "notes_on_the_results": {"notes": ["Part of Pb 6p lies far down, among the s bands, which pull its lower mark down to −16.4 eV, and can pull its centre too, which comes out at −7.07 eV, so neither is given as a value.", "Part of Ge 4p lies far down, among the s bands, which pull its lower mark down to −16.1 eV, and can pull its centre too, which comes out at −6.75 eV, so neither is given as a value.", "The highest energy at which Cs 5p holds most of the states is −8.53 eV, with no empty range between that and the next filled states."]}, "run_times": {"this_property": ["Our DFT code, r²SCAN+rVV10 single point with density of states (20 atoms, 4×4×4 k-mesh, 8×8×8 k-mesh for the density of states): 34 s on 16 vCPUs (Intel Xeon)."]}}